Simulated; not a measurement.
{"formula": "Cr3Ir5", "space_group": "I4/mmm", "property": "magnetic ground state among collinear orders", "method": {"name": "r²SCAN", "program": "dft", "known_error": "On metals of V to Ni other than oxides and halides in our tests, it told rightly whether a magnet has a net moment or is an antiferromagnet in 82 of 96, made strong magnets' net moments 14% too large on average, and gave moments to 13 of 22 that have no magnetic order. Its competing phases and elements may have used any of our builds. Put on one zero, their energies agreed within 0.13 meV per atom in nine of ten, but about one magnetic run in fifty ended in another state."}, "notes": ["The moments are spins alone, and a site's is that within a sphere whose radius is about 0.4 of its atom's shortest bond.", "A label such as Cr1 counts that element's sites, in the structure's order.", "The values with spin–orbit coupling rest on a further run, with no atom moved and the spins started along c. All the others leave it out.", "Plain r²SCAN's moments in the antiferromagnetic metals that we tested were about right where the measured ones are large, but 1 to 2 μB too high where those are about 2 μB or less. Plain r²SCAN also gives moments, small or large, to many metals that have no magnetic order.", "r²SCAN's large moments on Cr made several metals' volumes over 5% too large in our tests."], "caution": "Some of these results are doubtful; see the notes after them.", "structure": {"cell": {"a": 3.808, "c": 15.135}, "sites": [["Cr", "2a", 0, 0, 0], ["Cr", "4e", 0, 0, 0.2477], ["Ir", "2b", 0, 0, 0.5], ["Ir", "8g", 0, 0.5, 0.1252]], "relaxed_in": "r²SCAN", "starting_structure": "a calculated one from the Alexandria database"}, "values": {"magnetic_order": "antiferromagnetic", "kind_of_order_is_decided_in_this_method": true, "net_moment_μB_per_formula_unit": 0.0, "site_moments_μB": {"Cr1": [2.42, -2.42], "Cr2": [2.64, -2.64], "Ir1": [0.46, -0.46], "Ir2": [0.19, -0.19]}, "with_spin_orbit": {"sizes_of_spin_moments_μB": {"Cr": {"from": 2.43, "to": 2.62}, "Ir": {"from": 0.18, "to": 0.42}}}, "without_it_on_the_same_k_points": {"sizes_of_spin_moments_μB": {"Cr": {"from": 2.44, "to": 2.63}, "Ir": {"from": 0.19, "to": 0.44}}}, "list_of_orders": [{"order": "the ground state's order (spins opposed in all of the Cr2–Cr2 pairs at 2.71 Å, none of the Cr1–Cr2 pairs at 3.68 Å and none of the Cr1–Cr1 pairs at 3.83 Å)", "energy_meV_per_magnetic_atom": -224}, {"order": "spins opposed in all of the Cr2–Cr2 pairs at 2.71 Å, half of the Cr1–Cr2 pairs at 3.68 Å and none of the Cr1–Cr1 pairs at 3.83 Å", "energy_meV_per_magnetic_atom": -157}, {"order": "spins opposed in half of the Cr2–Cr2 pairs at 2.71 Å, all of the Cr1–Cr2 pairs at 3.68 Å and all of the Cr1–Cr1 pairs at 3.83 Å", "energy_meV_per_magnetic_atom": -101}, {"order": "parallel spins", "energy_meV_per_magnetic_atom": 0}]}, "ground_state": {"method": "r²SCAN", "program": "dft", "energy_above_hull_meV_per_atom": 0}, "notes_on_the_results": {"notes": ["By their coarse meshes of k-points, the list's energies can be several meV off.", "Spins are opposed in all of the Cr2–Cr2 pairs at 2.69 Å and in none of the Cr1–Cr2 pairs at 3.75 Å. The spins form alternating (100) layers, 1.9 Å apart.", "This is the lowest state found from ten collinear starts. The list's distances and energies, per Cr, are from rougher runs with fewer k-points, on the structure relaxed from parallel spins. With the two compared states relaxed and with the full k-points, this state lies 243 meV per Cr below parallel spins. The list leaves out further states, from −84 up."]}}